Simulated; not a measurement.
{"formula": "Ti4Cr3Mn5", "space_group": "Amm2", "property": "altermagnetism and spin splitting", "method": {"name": "r²SCAN", "program": "dft", "known_error": "Its classing of a given order agreed with a second analysis for all 137 antiferromagnets in our tests, so it is as sure as the calculated order and structure."}, "notes": ["The remaining notes are on the crystal's structure and ground state.", "r²SCAN puts the magnetic metals Cr, Fe and Co too low in energy beside many of their compounds, so one that has been made can seem unstable, most of all where that element is among its competing phases.", "r²SCAN can give a metal moments that are too large, or that the real one lacks, and can choose the wrong order."], "values": {"is_altermagnet": false, "largest_spin_moment_within_a_sphere_μB": 2.59}, "structure": {"cell": {"a": 7.775, "b": 5.026, "c": 8.526}, "sites": [["Ti", "4c", 0.1826, 0, 0], ["Ti", "4c", 0.314, 0, 0.32], ["Cr", "2a", 0, 0, 0.4829], ["Cr", "4c", 0.2502, 0, 0.6606], ["Mn", "2b", 0.5, 0, 0.8339], ["Mn", "4d", 0, 0.2463, 0.2464], ["Mn", "4e", 0.5, 0.2462, 0.0717]], "relaxed_in": "r²SCAN", "starting_structure": "a guess, made by putting other elements into another crystal's structure, and relaxing or resizing it with learned potentials"}, "ground_state": {"method": "r²SCAN", "program": "dft", "energy_above_hull_meV_per_atom": 37, "magnetic_order": "antiferromagnetic"}, "notes_on_the_results": {"notes": ["In the calculated order, spins are opposed in all of the Cr1–Mn2 pairs at 2.37 Å and in all of the Mn1–Mn3 pairs at 2.37 Å. An element's sites are numbered as they come in the structure. The real crystal's pattern can be another.", "It isn't an altermagnet, since a translation takes one spin's atoms to the other's, which makes the two spins' bands the same at every k-point. None of the orders that were searched is one.", "The remaining notes are on the crystal's structure and ground state.", "Against the structure on which the magnetic orders were first compared, the lowest one's relaxation shifts atoms by up to 0.10 Å."]}}